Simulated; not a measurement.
{"step": "HCOOH* → HCOO* + H*", "covered_by": "PhEt*, 3 in the cell, or 1.8 a nm²", "abbreviations": {"PhEt": "ethylbenzene, C8H10"}, "face": "Ru(10-15)", "about": "Part of a network of reactions for the thermal atomic layer deposition of Ru on itself. The slab was cut from the crystal at rev-vdW-DF2's lattice (a = 2.711, c = 4.276 Å), and is 7.2 Å thick, with its lowest 50% of atoms held. It has narrow (0001) terraces, between steps of both close-packed sorts. In rev-vdW-DF2's tests of this slab with Cl, CO and an adatom, a finer k-mesh than the energies' moved an energy of adsorption by up to 0.01 eV (0.6%), a wider cell (where the site was the same) by 0.01 eV (0.6%), and more held layers by 0.13 eV (7.0%), where the percentages are of those energies' mean size.", "method": "Plane-wave PAW DFT in our DFT code. rev-vdW-DF2 made the structures and vibrations, from starts that learned potentials proposed, and r²SCAN+rVV10, optB88-vdW and RPBE are single points on those structures. optB88-vdW is close kin to rev-vdW-DF2, so their agreement shows little. RPBE has no dispersion, so it binds large fragments too weakly, to the slab and to each other. A star marks what is adsorbed. Energies are electronic, with no zero-point energy unless they say so. PET-MAD ran with D3 dispersion. The slab is Ru100, with its lowest 50 atoms held, in a cell of 1.69 nm² by 25 Å, with a dipole correction. Its k-mesh is 2×2 shifted for structures and 2×2 shifted for energies, which are extrapolated from a Gaussian smearing of 0.2 eV. Each energy had a search for lower electronic states. rev-vdW-DF2's also tested for a magnet, and the other methods have spin only where it found one. In a bond or a structure the slab's atoms are marked (s) and the layer's (l), and z is from the slab's highest atom under the layer alone. Atoms count as bonded within 1.22 times the sum of their covalent radii plus 0.1 Å, and hollows of different stacking aren't told apart. Wavenumbers are with the slab held still, so by the reduced mass the stretch of a bond to one of its atoms is too low, by up to about half where that atom is much the lighter. The layer is held still too, so the stretch of a heavy atom's bond to one of its light atoms can be several times too low. The layer's copies are spectators, and whatever the equation names is added to them. Every structure has that same count, which stay whole on the slab but are arranged anew, and its energy is taken against the layer alone, as its own search arranged it, which needn't be the lowest way. What is added can squeeze the spectators into the rest of a small cell, which can cost more than on a wide face at this coverage. Only a metal atom that is added, bare or in a complex, may bond to spectators, and not if one of its ligands is their like. Any other bond to one counts as another species, and so as another step. Whether such a layer would form, or last at a process's temperature, isn't tested here. Each reactant and product is at its lowest found, in a cell of its own with the whole layer.", "the_layer_alone_in_rev-vdW-DF2": {"copies_by_their_bonds": {"C to 1 Ru (×6)": 2, "C to 1 Ru (×5)": 1}}, "search": "The learned potential PET-MAD began 18 scans and 40 guesses with the bonds half made, tried tops in 112 further arrangements of the spectators, and refined the lowest. DFT tried 3 of its lowest paths, and a lower one may exist. Moves between sites, of the spectators too, are taken to be faster than the step.", "known_errors": ["Against 15 barriers of small molecules on Ru, Rh, Ir and NiAl, derived from measurements (three are those of functionals that match molecular beams, one of them RPBE), the mean absolute error was 0.41 eV (46% of the mean size) in rev-vdW-DF2, 0.50 (55%) in r²SCAN+rVV10, 0.35 (39%) in optB88-vdW and 0.16 (18%) in RPBE. On average rev-vdW-DF2 put the 7 from the gas 0.56 eV (77%) too low, the 5 splittings on the surface 0.29 eV (31%) too low and the 3 recombinations 0.28 eV (22%) too high. In rev-vdW-DF2, 29 differences between them of over 0.2 eV (0.87 on average) were 58% off, and 86% had the right sign. So rev-vdW-DF2 missed our pass mark (0.2 eV and 25%, with differences under 50% off and 85% right in sign). RPBE met it. Trends between faces are barely tested. No measured case had a halogen, a precursor or a large ligand, or was on Mo or a silicide.", "That check is of clean faces. Among spectators only two values were checked, water's binding among O on Ru and CO's barrier to burning among O on Rh (with 0.44 of a layer, against the measured 0.5), and the mean absolute error was 0.18 eV (20% of the mean size) in rev-vdW-DF2, 0.33 (37%) in r²SCAN+rVV10, 0.18 (21%) in optB88-vdW and 0.27 (30%) in RPBE. These are too few for a pass.", "A lower arrangement may exist. A fragment that is no step's reactant has seldom had such a start.", "Of 161 random states and tops on covered faces, a search twice as long from another seed found one lower by over 0.1 eV for 29 (18%), by 1.12 eV at most, and only a higher one for 25. It found one for 1 of the 2 that had none.", "In 14 random cases with no spin in the narrower cells, VASP's r²SCAN+rVV10 gave the saddles' heights over their two ends within 0.008 eV of this program's on average (1.0% of their mean size), and 0.04 eV at worst."], "outcome": "The top is a saddle that was converged on DFT's forces, with a negative curvature along its mode. DFT relaxations from its two sides gave the structures before and after it. Those could stop at 0.05 eV/Å, so either may be a shelf and no true minimum.", "top_above_the_reactants_eV": {"covered": {"rev-vdW-DF2": 0.48, "r²SCAN+rVV10": 0.58, "optB88-vdW": 0.58, "RPBE": 0.53, "range": "0.10 eV, 18% of their mean size (0.10 eV without RPBE)"}, "clean": {"rev-vdW-DF2": 0.47, "r²SCAN+rVV10": 0.6, "optB88-vdW": 0.44, "RPBE": 0.38}}, "top_above_the_free_molecule_eV": {"covered": {"rev-vdW-DF2": -0.76, "r²SCAN+rVV10": -0.9, "optB88-vdW": -0.68, "RPBE": 0.22, "range": "1.12 eV, 175% of their mean size (0.22 eV without RPBE)", "signs": "differ, but only by RPBE's"}, "clean": {"rev-vdW-DF2": -0.83, "r²SCAN+rVV10": -1.0, "optB88-vdW": -0.85, "RPBE": -0.14}}, "top_above_the_products_eV": {"covered": {"rev-vdW-DF2": 2.1, "r²SCAN+rVV10": 2.22, "optB88-vdW": 2.16, "RPBE": 2.32, "range": "0.22 eV, 10% of their mean size (0.12 eV without RPBE)"}, "clean": {"rev-vdW-DF2": 1.73, "r²SCAN+rVV10": 1.92, "optB88-vdW": 1.74, "RPBE": 1.72}}, "reaction_energy_eV": {"covered": {"rev-vdW-DF2": -1.62, "r²SCAN+rVV10": -1.64, "optB88-vdW": -1.57, "RPBE": -1.78, "range": "0.21 eV, 13% of their mean size (0.07 eV without RPBE)", "signs": "agree"}, "clean": {"rev-vdW-DF2": -1.26, "r²SCAN+rVV10": -1.32, "optB88-vdW": -1.31, "RPBE": -1.34}}, "rise_of_the_top_from_the_clean_face_eV": {"rev-vdW-DF2": 0.08, "r²SCAN+rVV10": 0.1, "optB88-vdW": 0.17, "RPBE": 0.36, "range": "0.28 eV, 158% of their mean size (0.09 eV without RPBE)", "signs": "agree"}, "rates": {"about": "By transition-state theory, at kT/h over the highest in free energy of the top and the two sides, with no tunnelling, diffusion or count of equivalent paths. Where two fragments meet, a constant is per site, and is to be multiplied by both coverages. The adsorbate's atoms vibrate harmonically on a rigid slab, with imaginary modes and those under 50 cm⁻¹ raised to that, which understates the entropy of what is loosely bound. They leave out the layer's own vibrations and the entropy of its arrangements.", "°C": [200, 300, 400], "forward": {"rev-vdW-DF2_zero_point_change_to_the_top_eV": -0.21, "rev-vdW-DF2_prefactor_over_the_top_at_300_°C_per_s": "3.9e+12", "log10_rate_constant_per_s": {"rev-vdW-DF2": [9.7, 10.2, 10.6], "r²SCAN+rVV10": [8.6, 9.4, 9.9], "optB88-vdW": [8.5, 9.3, 9.8], "RPBE": [9.1, 9.7, 10.2], "range": [1.2, 0.9, 0.8], "range_without_RPBE": [1.2, 0.9, 0.8]}}, "backward": {"rev-vdW-DF2_zero_point_change_to_the_top_eV": -0.12, "rev-vdW-DF2_prefactor_over_the_top_at_300_°C_per_s": "5.0e+12", "log10_rate_constant_per_s": {"rev-vdW-DF2": [-8.5, -4.8, -2.1], "r²SCAN+rVV10": [-9.8, -5.8, -3.0], "optB88-vdW": [-9.1, -5.2, -2.5], "RPBE": [-10.8, -6.7, -3.7], "range": [2.3, 1.9, 1.6], "range_without_RPBE": [1.3, 1.0, 0.9]}}, "from_the_gas": {"about": "Of an ideal gas that is trapped at every collision, and then either leaves or takes this step, on 15 sites a nm². It assumes a free way to where the path begins, which may be a ready hole in the layer, so the real chance may be orders of magnitude lower.", "collisions_per_site_and_s_at_10_Pa": [12000.0, 11000.0, 10000.0], "log10_chance_per_collision_if_the_way_in_is_free": {"rev-vdW-DF2": [0.0, 0.0, 0.0], "r²SCAN+rVV10": [0.0, 0.0, 0.0], "optB88-vdW": [0.0, 0.0, 0.0], "RPBE": [-4.6, -4.5, -4.3], "range": [4.6, 4.5, 4.3], "range_without_RPBE": [0.0, 0.0, 0.0]}}}, "in_rev-vdW-DF2": {"apart": {"HCOOH*": "O to 1 Ru (×2); C to 1 Ru", "H*": "H to 2 Ru", "HCOO*": "O to 1 Ru (×2)"}, "along_the_path": {"before": {"eV_against_the_top_on_the_structures_mesh": -0.47, "parting_O4–H5_Å": 0.99, "bonded": "O to 1 Ru (×2); C to 1 Ru"}, "top": {"eV_against_the_top_on_the_structures_mesh": 0.0, "parting_O4–H5_Å": 1.35, "bonded": "O to 1 Ru (×2); C to 1 Ru"}, "after": {"eV_against_the_top_on_the_structures_mesh": -1.0, "parting_O4–H5_Å": 3.58, "bonded": "O to 1 Ru (×2); C to 2 Ru; H to 3 Ru"}}, "at_the_top": {"bonds_to_the_slab_Å": {"O1–Ru(s)": [2.0], "C2–Ru(s)": [2.18], "O4–Ru(s)": [2.21]}, "own_bonds_Å": {"O1–C2": 1.33, "C2–H3": 1.11, "C2–O4": 1.37}, "bader_charge_e": -0.77, "bader_charges_e": {"O1": -1.06, "C2": 1.04, "H3": 0.06, "O4": -1.01, "H5": 0.2}, "work_function_eV": {"the_layer_alone": 3.6, "with_it": 3.66}, "wavenumbers_cm-1": "1348i 72 128 169 284 351 429 550 683 794 810 1056 1154 1275 2908", "to_the_nearest_spectators_Å": ["O4–H(l) 2.31", "O1–H(l) 2.54", "O1–H(l) 2.91"], "structure_Å": "O1 0.00 0.00 1.86; C2 -0.54 1.22 1.83; H3 -0.22 1.91 2.63; O4 -1.85 1.38 1.48; H5 -2.06 0.78 0.29; Ru(s) 0.71 -0.05 -0.02; Ru(s) -0.57 2.44 0.03; H(l) -4.15 1.22 1.73; H(l) 2.04 -1.40 2.41; H(l) -2.05 -2.05 1.69"}}, "notes": ["Some of the clean face's values are from a cell of another width."], "doubts": ["The barrier to getting through the layer from the gas has no estimate here, and may be what limits this step.", "Some of these results are doubtful; see the notes after them."], "notes_on_the_results": {"doubts": ["In rev-vdW-DF2 1 of 4 starts of HCOOH* didn't stay as they were. The lowest of those became COOH* + H*, 0.58 eV below the given state, which may be short-lived.", "In rev-vdW-DF2 1 of 5 starts of HCOOH* on the clean face didn't stay as they were. The lowest of those became COOH* + H*, 0.36 eV below the given state, which may be short-lived."]}, "run_times": ["a search for a fragment's layers with the learned potential PET-MAD (190 atoms): 4,506 s on 16 vCPUs (AMD EPYC).", "anneals by molecular dynamics, and relaxations with a learned potential, and not DFT (154 atoms): 36 s on one shared H100.", "relaxations with a learned potential, and not DFT (154 atoms): 2 s on one shared H100.", "rev-vdW-DF2 relaxation of a slab in our DFT code, 4 runs (154 atoms): 622 to 1,296 s each on 16 vCPUs (AMD EPYC).", "rev-vdW-DF2 single point on a slab in our DFT code, with a search for lower electronic states, 4 runs (154 to 159 atoms): 62 to 1,554 s each on 16 vCPUs (AMD EPYC, Intel Xeon).", "a search for a fragment's poses with the learned potential PET-MAD (105 atoms): 786 s on 16 vCPUs (AMD EPYC).", "a search for a step's saddles with the learned potential PET-MAD, 2 runs (105 to 159 atoms): 2,265 to 2,461 s each on 16 vCPUs (Intel Xeon).", "a search for a fragment's poses among spectators with the learned potential PET-MAD (159 atoms): 774 s on 16 vCPUs (AMD EPYC).", "rev-vdW-DF2 search for a saddle and its ends in our DFT code, with the learned potential PET-MAD choosing the steps (159 atoms): 2,883 s on 16 vCPUs (AMD EPYC).", "r²SCAN+rVV10 single point on a slab in our DFT code, with a search for lower electronic states, 2 runs (154 to 159 atoms): 461 to 510 s each on 16 vCPUs (AMD EPYC, Intel Xeon).", "optB88-vdW single point on a slab in our DFT code, with a search for lower electronic states, 2 runs (154 to 159 atoms): 121 s each on 16 vCPUs (AMD EPYC, Intel Xeon).", "RPBE single point on a slab in our DFT code, with a search for lower electronic states, 2 runs (154 to 159 atoms): 196 to 201 s each on 16 vCPUs (Intel Xeon).", "rev-vdW-DF2 force constants of an adsorbate by finite differences in our DFT code (159 atoms): 1,647 s on 16 vCPUs (Intel Xeon)."]}